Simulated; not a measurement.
{"formula": "CsLu7Se11", "space_group": "Cmce", "property": "an insulator's quasiparticle gap, as photoemission measures it", "method": {"name": "G₀W₀, starting from the crystal as relaxed in r²SCAN+rVV10", "program": "dft", "settings": {"start": "HSE06"}, "as_run": ["G₀W₀ from HSE06, by the DFT code, on the structure that r²SCAN+rVV10 relaxed in the DFT code, with the screening's full dependence on frequency and without spin–orbit coupling or phonons. G₀W₀'s gap includes the effect of the self-energy's off-diagonal terms."], "by_quantity": ["band gap, least direct gap: G₀W₀ from HSE06"], "in_general": "One step of many-body perturbation theory corrects a starting functional's band edges for screened exchange and correlation. Excitons, phonons and spin–orbit coupling, which usually lower absorption edges, are left out. Started from r²SCAN it averaged 0.1 eV above 24 simple solids' measured gaps, and started from HSE06 0.3, scattering by 0.2. Those tests extrapolated the basis, where this calculation takes the DFT code's correction for it, and their errors needn't hold where compact d or f levels form a band edge. None of these tests had the self-energy's off-diagonal terms. The DFT code calculates the quasiparticle levels. Our own scripts extrapolate them in k-points, apply the DFT code's correction for the incomplete basis and the effect of its off-diagonal terms, interpolate the corrections onto the crystal's denser bands, and for heavy atoms may estimate spin–orbit coupling from its effect in r²SCAN."}, "caution": "Some of these results are doubtful; see the notes after them.", "values": {"band_gap_by_G₀W₀_from_HSE06_in_eV": 2.98, "least_direct_gap_by_G₀W₀_from_HSE06_in_eV": 3.08, "excess_of_the_least_direct_gap_over_the_band_gap_by_G₀W₀_from_HSE06_in_eV": 0.1}, "structure": {"cell": {"a": 15.807, "b": 13.809, "c": 19.452}, "sites": [["Cs", "8f", 0, 0.0863, 0.094], ["Lu", "8c", 0.25, 0.25, 0], ["Lu", "8d", 0.375, 0, 0], ["Lu", "8f", 0, 0.0945, 0.675], ["Lu", "16g", 0.1266, 0.1741, 0.3284], ["Lu", "16g", 0.2458, 0.0817, 0.8404], ["Se", "8e", 0.25, 0.2597, 0.25], ["Se", "8f", 0, 0.0763, 0.4111], ["Se", "8f", 0, 0.2382, 0.2463], ["Se", "16g", 0.1243, 0.1639, 0.582], ["Se", "16g", 0.1261, 0.1702, 0.9174], ["Se", "16g", 0.1286, 0.0012, 0.7469], ["Se", "16g", 0.2471, 0.0858, 0.4171]], "relaxed_in": "r²SCAN+rVV10", "starting_structure": "a measured one from the Crystallography Open Database"}, "notes_on_the_results": {"notes": ["G₀W₀ from HSE06, by the DFT code, on the structure that r²SCAN+rVV10 relaxed in the DFT code, with the screening's full dependence on frequency and without spin–orbit coupling or phonons. G₀W₀'s gap includes the effect of the self-energy's off-diagonal terms.", "Band gap by G₀W₀: 2.98 eV, indirect, from Γ to the zone-boundary point k = (1, 0, 0). The least direct gap is 3.08 eV, at the zone-boundary point k = (1, 0, 0). Here k is in the reciprocal axes of the conventional cell.", "In HSE06, G₀W₀'s two edge states lie 2.25 eV apart. With bare exact exchange in place of HSE06's exchange and correlation they would lie 8.1 eV apart, so screening and the bands' mixing together take back 5.1 eV. The quasiparticles' weights Z are 0.80 at the top and 0.81 at the bottom.", "Convergence: 2 k-points, with the screening and the empty bands cut off at 100 eV, give an unconverged 2.79 eV between the two states that form the edges once the basis is corrected, but before the bands mix. Extrapolating the mesh, from 1 and 2 points, changes that by −0.01 eV. The DFT code's own correction for the incomplete basis, taken from two further runs on that finer mesh, one without it and one with it and with the program's own choice of bands and screening cutoff, changes it by +0.21 eV. The self-energy's off-diagonal terms, which let the bands mix, are from one more run on that mesh, and change the gap by 0.00 eV. The numerical error is about ±0.25 eV, mostly from the basis. That error's share from the basis isn't measured for this crystal, but is taken as 40% of the correction, and at least 0.25 eV. That of the mixing isn't estimated, and is left out.", "Where HSE06 mixes Lu's filled 4f levels into the valence top, the off-diagonal terms can undo part of that and raise the top, though no second code has checked by how much. The weights Z, the gaps between the same states and any remark on the bands' order are for the states before they mix. The compact f levels of Lu converge very slowly with the basis in GW, so where they form a band edge, the gap rests on the DFT code's correction for that basis, and may be off by a few tenths of an eV. But its accuracy isn't established for Lu, where the error may be larger. Spin–orbit coupling narrows r²SCAN's gap by 0.13 eV.", "The self-energy's off-diagonal terms, which G₀W₀ usually leaves out, are included here. They change its band gap by 0.00 eV, and that figure may be off by an amount that isn't measured for this crystal."], "on_the_method": {"caveats": ["Where HSE06 mixes Lu's filled 4f levels into the valence top, the off-diagonal terms can undo part of that and raise the top, though no second code has checked by how much. The weights Z, the gaps between the same states and any remark on the bands' order are for the states before they mix. The compact f levels of Lu converge very slowly with the basis in GW, so where they form a band edge, the gap rests on the DFT code's correction for that basis, and may be off by a few tenths of an eV. But its accuracy isn't established for Lu, where the error may be larger.", "The self-energy's off-diagonal terms, which G₀W₀ usually leaves out, are included here. They change its band gap by 0.00 eV, and that figure may be off by an amount that isn't measured for this crystal.", "The numerical error is about ±0.25 eV, mostly from the basis. That error's share from the basis isn't measured for this crystal, but is taken as 40% of the correction, and at least 0.25 eV. That of the mixing isn't estimated, and is left out."], "uncertainty_of_the_calculation": {"band gap": "0.25 eV"}}}, "run_times": {"this_calculation": ["G₀W₀@HSE06 quasiparticle energies with their ground state, 2 runs (76 atoms, 5,541 bands, 100 eV screening cutoff): 4.8 min (1 k-point) and 20 min (2 k-points) on 60 vCPUs.", "G₀W₀@HSE06 quasiparticle energies without the basis correction, with their ground state (76 atoms, 2 k-points, 5,541 bands, 100 eV screening cutoff): 11 min on 60 vCPUs (Intel Xeon).", "G₀W₀@HSE06 quasiparticle energies with the basis correction, with their ground state (76 atoms, 2 k-points, 3,435 bands, 101 eV screening cutoff): 3.4 min on 60 vCPUs (Intel Xeon).", "G₀W₀@HSE06 quasiparticle energies with the basis correction and off-diagonal terms, with their ground state (76 atoms, 2 k-points, 3,435 bands, 101 eV screening cutoff): 9.3 min on 60 vCPUs (Intel Xeon).", "r²SCAN single point, 2 runs (76 atoms): 48 s (8 k-points) and 69 s (18 k-points) on 16 vCPUs.", "r²SCAN single point with band energies, 2 runs (76 atoms, 8 k-points): 2.0 min (bands at 12 k-points) and 2.0 min (bands at 8 k-points) on 16 vCPUs (Intel Xeon).", "r²SCAN+SOC single point with band energies (76 atoms, 8 k-points, with a search for the band edges over many further k-points): 15 min on 16 vCPUs (Intel Xeon).", "Together these used 55 vCPU-hours."]}}